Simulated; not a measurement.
{"material": "Fe(110) on GeO₂(100) (rutile structure)", "family": "metal films on oxides and halides", "design": {"metal": "Fe(110)", "substrate": "r-GeO2(100)"}, "interface": "Fe(110) on GeO₂(100) (rutile structure)", "metal_structure": "bcc", "model": "A clean film on a clean face, at 0 K. It is strained to a common cell with at least six of its atoms to a layer, and never to a smaller one or a multiple of that, even where the two lattices match, so it usually meets the face at many different sites. The work of adhesion is the work to part them, or twice the metal's surface energy if that is less. The contact angle follows from it by the Young–Dupré equation.", "method": "r²SCAN+rVV10 with PAW at 450 eV, in the DFT code. The learned potential PET-MAD searched for the face's reconstruction and the film's placing, and DFT relaxed the lowest that it found, with the ceramic's lower half held and the film's outer layers rigid. There is no dipole correction. Each material's crystal and surface energy, and an insulator's band edges, were calculated once beforehand, and aren't among this design's timed runs.", "check_against_measurements": {"summary": "The work of adhesion was compared with published wetting, mostly read at second hand (Harding 1970, Ogino 1973, Li 1992, Gladkikh 2015, and others). Nearly all is of liquid drops, whose works were divided by 0.78, the median ratio of the liquids' measured tensions to the calculated surface energies. On 46 pairs, changes were 0.73 J/m² off, against 0.84 for predicting none, but changes of substrate alone were no better than predicting none, and Fe, Co and Ni on silica came out about 1 J/m² too low. So the least change is supported only for a change of metal. A single contact angle, fitted to all pairs, does better, at 0.60. Pairs that reacted in the laboratory were left out, though some are allowed here, such as Ti on MgO. The angle was not scored, and the height and the barrier are unchecked. Three pairs that were found later, on Y₂O₃ and BaTiO₃, were missed by 0.4 to 0.6 J/m², and leave those figures nearly as they are. Only 16 of the listed crystals were compared, so the rest are unchecked, as are films of Sb, Bi and compounds.", "properties": {"work of adhesion": {"bar": "missed, with an error in a change of 0.73 J/m² where at most 0.45 was allowed, and 73% of signs right where 80% were needed", "least_change_taken_as_resolved": "0.8 J/m²"}}, "failed": {"a work of adhesion's change between two substrates": "an error in a change of 0.68 J/m², against a bar of 0.45 and 0.60 for predicting no change"}}, "warnings": ["A barrier below about 1 eV may be no barrier at all, since r²SCAN's Fermi level stops near its own conduction edge, which lies up to 0.8 eV below HSE06's.", "PET-MAD has no spin and distorts iron films, so this placing is little better than random. A defect left in the film can lower the work by about 0.25 J/m².", "The pair was screened for reactions by a potential with no spin, which can miss this metal's."], "caution": "Some of these results are doubtful; see the notes after them.", "work_of_adhesion_J_per_m2": 1.99, "work_to_part_J_per_m2": 1.99, "work_to_part_before_sides_relax_J_per_m2": 6.75, "work_to_part_by_PET_MAD_J_per_m2": 2.12, "given_back_as_sides_relax_J_per_m2": {"film": 0.08, "ceramic": 4.68}, "contact_angle_degrees": 107, "metal_surface_energy_J_per_m2": 2.84, "ceramic_surface_energy_mean_of_both_faces_J_per_m2": 1.46, "first_layer_above_highest_ceramic_atom_angstrom": 1.0, "first_layer_to_nearest_ceramic_atom": {"Fe–O": {"least_angstrom": 1.87, "mean_angstrom": 1.94, "film_atoms": 13, "film_atoms_near_the_least": 13, "near_means_within_angstrom": 0.35}, "Fe–Ge": {"least_angstrom": 2.57, "mean_angstrom": 2.9, "film_atoms": 13, "film_atoms_near_the_least": 7, "near_means_within_angstrom": 0.35}}, "in_the_top_angstrom_of_a_cell_of_the_bare_face": "1 O and 1 Ge", "area_angstrom2": 75.7, "film_principal_strains": [0.0329, -0.0218], "angle_as_laid_between_film_shortest_in_plane_bond_and_face_shortest_repeat_degrees": 15.6, "k_mesh": [3, 3, 1], "electron_barrier_with_HSE06_edges_eV": 0.44, "ceramic_HSE06_gap_on_its_mesh_eV": 3.82, "barrier_range_over_the_middle_atoms_eV": 0.65, "barrier_definition": "The bulk's HSE06 conduction edge, lined up on the electrostatic potential at the slab's middle atoms, less the slab's r²SCAN+rVV10 Fermi level. The range is the span of those atoms' line-ups. That span is between single sites of a thin, relaxed slab, and isn't the mean's error. In 173 test designs the innermost atoms alone moved the mean by at most about 0.25 eV.", "bulk_HSE06_and_r2SCAN_edges_seconds_on_16_CPUs": 10, "structure_relaxed_by_PET_MAD": {"cell_angstrom": [[0.0, -8.606, 0.0], [8.795, -2.869, 0.0], [0.0, 0.0, 26.584]], "elements": ["O", "O", "O", "O", "O", "O", "Ge", "Ge", "Ge", "Ge", "Ge", "Ge", "O", "O", "O", "O", "O", "O", "O", "O", "O", "O", "O", "O", "Ge", "Ge", "Ge", "Ge", "Ge", "Ge", "O", "O", "O", "O", "O", "O", "O", "O", "O", "O", "O", "O", "Ge", "Ge", "Ge", "Ge", "Ge", "Ge", "O", "O", "O", "O", "O", "O", "O", "O", "O", "O", "O", "O", "Ge", "Ge", "Ge", "Ge", "Ge", "Ge", "O", "O", "O", "O", "O", "O", "Fe", "Fe", "Fe", "Fe", "Fe", "Fe", "Fe", "Fe", "Fe", "Fe", "Fe", "Fe", "Fe", "Fe", "Fe", "Fe", "Fe", "Fe", "Fe", "Fe", "Fe", "Fe", "Fe", "Fe", "Fe", "Fe", "Fe", "Fe", "Fe", "Fe", "Fe", "Fe", "Fe", "Fe", "Fe", "Fe", "Fe", "Fe", "Fe", "Fe", "Fe", "Fe", "Fe", "Fe", "Fe", "Fe", "Fe", "Fe", "Fe", "Fe", "Fe", "Fe"], "positions_angstrom": [[1.59, -8.616, 5.5], [1.59, -5.747, 5.5], [5.988, -8.616, 5.5], [1.59, -2.878, 5.5], [5.988, -5.747, 5.5], [5.988, -2.878, 5.5], [2.109, -7.181, 6.474], [2.109, -4.312, 6.474], [6.506, -7.181, 6.474], [2.109, -1.443, 6.474], [6.506, -4.312, 6.474], [6.506, -10.049, 6.474], [3.184, -8.606, 7.255], [3.184, -5.738, 7.255], [7.581, -8.606, 7.255], [3.184, -2.869, 7.255], [7.581, -5.738, 7.255], [7.581, -2.869, 7.255], [0.908, -7.173, 7.864], [0.908, -4.304, 7.864], [5.305, -7.173, 7.864], [0.908, -1.436, 7.864], [5.305, -4.304, 7.864], [5.305, -10.042, 7.864], [4.385, -8.607, 8.679], [4.385, -5.738, 8.679], [8.782, -8.607, 8.679], [4.385, -2.87, 8.679], [8.782, -5.738, 8.679], [8.782, -2.87, 8.679], [3.543, -7.172, 9.542], [3.543, -4.303, 9.542], [7.941, -7.172, 9.542], [3.543, -1.434, 9.542], [7.941, -4.303, 9.542], [7.941, -10.04, 9.542], [1.333, -8.624, 10.078], [1.36, -5.744, 10.039], [5.73, -8.602, 10.049], [1.348, -2.848, 10.069], [5.752, -5.756, 10.021], [5.705, -2.855, 10.04], [2.2, -7.176, 10.892], [2.202, -4.307, 10.89], [6.61, -7.174, 10.899], [2.228, -1.438, 10.913], [6.574, -4.319, 10.82], [6.56, -10.014, 10.877], [3.044, -8.6, 11.805], [3.038, -5.748, 11.818], [7.444, -8.585, 11.779], [3.074, -2.895, 11.807], [7.453, -5.729, 11.788], [7.416, -2.881, 11.654], [0.818, -7.172, 12.21], [0.85, -4.3, 12.183], [5.242, -7.184, 12.205], [0.884, -1.416, 12.377], [5.29, -4.336, 12.194], [5.275, -10.033, 12.34], [4.342, -8.6, 13.21], [4.462, -5.783, 13.069], [8.79, -8.597, 13.138], [4.456, -2.927, 13.112], [8.803, -5.786, 13.109], [8.654, -2.842, 12.947], [1.982, -7.237, 14.44], [2.444, -4.455, 14.363], [6.634, -7.33, 14.376], [3.432, -1.488, 14.031], [7.803, -4.047, 14.046], [7.838, -10.097, 13.863], [5.707, -17.027, 15.519], [5.91, -14.678, 15.461], [6.604, -12.327, 15.535], [7.566, -18.611, 15.71], [8.279, -15.697, 15.113], [8.945, -13.358, 15.456], [9.832, -10.978, 15.709], [10.197, -17.2, 15.289], [10.673, -14.919, 15.704], [11.567, -12.577, 15.734], [12.475, -18.623, 15.155], [4.15, -13.134, 15.104], [4.91, -10.685, 15.343], [4.378, -9.357, 17.285], [4.834, -15.629, 17.228], [5.38, -13.229, 17.247], [6.123, -10.859, 17.285], [7.13, -16.818, 17.249], [7.651, -14.351, 17.17], [8.221, -11.905, 17.195], [9.118, -18.19, 17.332], [9.45, -15.872, 17.255], [10.186, -13.302, 17.372], [11.293, -19.41, 17.293], [11.805, -16.978, 17.185], [12.473, -14.512, 17.186], [5.409, -16.869, 19.066], [6.085, -14.441, 19.066], [6.762, -12.014, 19.066], [7.438, -18.193, 19.066], [8.115, -15.765, 19.066], [8.791, -13.338, 19.066], [9.468, -10.911, 19.066], [10.144, -17.089, 19.066], [10.821, -14.662, 19.066], [11.498, -12.235, 19.066], [12.174, -18.413, 19.066], [4.056, -13.117, 19.066], [4.732, -10.69, 19.066], [4.056, -8.814, 21.084], [4.732, -14.993, 21.084], [5.409, -12.566, 21.084], [6.085, -10.138, 21.084], [6.762, -16.317, 21.084], [7.438, -13.89, 21.084], [8.115, -11.462, 21.084], [8.791, -17.641, 21.084], [9.468, -15.214, 21.084], [10.144, -12.786, 21.084], [10.821, -18.965, 21.084], [11.498, -16.538, 21.084], [12.174, -14.11, 21.084]]}, "structure_relaxed_by_DFT": {"cell_angstrom": [[0.0, -8.606, 0.0], [8.795, -2.869, 0.0], [0.0, 0.0, 26.584]], "elements": ["O", "O", "O", "O", "O", "O", "Ge", "Ge", "Ge", "Ge", "Ge", "Ge", "O", "O", "O", "O", "O", "O", "O", "O", "O", "O", "O", "O", "Ge", "Ge", "Ge", "Ge", "Ge", "Ge", "O", "O", "O", "O", "O", "O", "O", "O", "O", "O", "O", "O", "Ge", "Ge", "Ge", "Ge", "Ge", "Ge", "O", "O", "O", "O", "O", "O", "O", "O", "O", "O", "O", "O", "Ge", "Ge", "Ge", "Ge", "Ge", "Ge", "O", "O", "O", "O", "O", "O", "Fe", "Fe", "Fe", "Fe", "Fe", "Fe", "Fe", "Fe", "Fe", "Fe", "Fe", "Fe", "Fe", "Fe", "Fe", "Fe", "Fe", "Fe", "Fe", "Fe", "Fe", "Fe", "Fe", "Fe", "Fe", "Fe", "Fe", "Fe", "Fe", "Fe", "Fe", "Fe", "Fe", "Fe", "Fe", "Fe", "Fe", "Fe", "Fe", "Fe", "Fe", "Fe", "Fe", "Fe", "Fe", "Fe", "Fe", "Fe", "Fe", "Fe", "Fe", "Fe"], "positions_angstrom": [[1.59, -8.616, 5.5], [1.59, -5.747, 5.5], [5.988, -8.616, 5.5], [1.59, -2.878, 5.5], [5.988, -5.747, 5.5], [5.988, -2.878, 5.5], [2.109, -7.181, 6.474], [2.109, -4.312, 6.474], [6.506, -7.181, 6.474], [2.109, -1.443, 6.474], [6.506, -4.312, 6.474], [6.506, -10.049, 6.474], [3.184, -8.606, 7.255], [3.184, -5.738, 7.255], [7.581, -8.606, 7.255], [3.184, -2.869, 7.255], [7.581, -5.738, 7.255], [7.581, -2.869, 7.255], [0.908, -7.173, 7.864], [0.908, -4.304, 7.864], [5.305, -7.173, 7.864], [0.908, -1.436, 7.864], [5.305, -4.304, 7.864], [5.305, -10.042, 7.864], [4.385, -8.607, 8.679], [4.385, -5.738, 8.679], [8.782, -8.607, 8.679], [4.385, -2.87, 8.679], [8.782, -5.738, 8.679], [8.782, -2.87, 8.679], [3.543, -7.172, 9.542], [3.543, -4.303, 9.542], [7.941, -7.172, 9.542], [3.543, -1.434, 9.542], [7.941, -4.303, 9.542], [7.941, -10.04, 9.542], [1.333, -8.619, 10.05], [1.359, -5.75, 10.006], [5.736, -8.604, 10.027], [1.352, -2.843, 10.029], [5.76, -5.751, 9.993], [5.708, -2.859, 10.021], [2.195, -7.176, 10.886], [2.184, -4.307, 10.882], [6.611, -7.17, 10.912], [2.211, -1.437, 10.908], [6.561, -4.324, 10.839], [6.543, -10.018, 10.88], [3.051, -8.603, 11.765], [3.026, -5.748, 11.784], [7.428, -8.609, 11.784], [3.057, -2.897, 11.775], [7.444, -5.724, 11.789], [7.409, -2.871, 11.644], [0.836, -7.178, 12.207], [0.81, -4.291, 12.109], [5.224, -7.173, 12.144], [0.878, -1.402, 12.326], [5.265, -4.325, 12.191], [5.26, -10.054, 12.326], [4.346, -8.628, 13.19], [4.471, -5.774, 13.047], [8.818, -8.602, 13.139], [4.4, -2.895, 13.151], [8.847, -5.772, 13.139], [8.662, -2.852, 12.911], [1.883, -7.657, 14.581], [2.358, -4.476, 14.343], [6.552, -7.347, 14.463], [3.273, -1.543, 13.989], [7.785, -4.039, 14.009], [7.919, -10.164, 13.934], [5.306, -16.899, 15.581], [5.939, -14.496, 15.556], [6.569, -12.09, 15.492], [7.19, -18.304, 15.642], [8.066, -15.84, 15.585], [8.644, -13.413, 15.643], [9.277, -10.932, 15.775], [10.115, -17.105, 15.476], [10.664, -14.611, 15.557], [11.299, -12.244, 15.596], [12.125, -18.459, 15.644], [3.971, -13.162, 15.402], [4.584, -10.718, 15.595], [3.942, -8.861, 17.591], [4.635, -15.041, 17.624], [5.279, -12.629, 17.555], [5.939, -10.207, 17.624], [6.658, -16.394, 17.622], [7.309, -13.962, 17.6], [7.94, -11.542, 17.628], [8.693, -17.695, 17.57], [9.365, -15.269, 17.595], [10.012, -12.844, 17.629], [10.717, -19.011, 17.653], [11.407, -16.578, 17.562], [12.054, -14.153, 17.587], [5.29, -16.922, 19.605], [5.966, -14.494, 19.605], [6.643, -12.067, 19.605], [7.319, -18.246, 19.605], [7.996, -15.818, 19.605], [8.672, -13.391, 19.605], [9.349, -10.964, 19.605], [10.026, -17.142, 19.605], [10.702, -14.715, 19.605], [11.379, -12.288, 19.605], [12.055, -18.466, 19.605], [3.937, -13.17, 19.605], [4.613, -10.743, 19.605], [3.937, -8.867, 21.624], [4.613, -15.046, 21.624], [5.29, -12.618, 21.624], [5.966, -10.191, 21.624], [6.643, -16.37, 21.624], [7.319, -13.942, 21.624], [7.996, -11.515, 21.624], [8.672, -17.694, 21.624], [9.349, -15.266, 21.624], [10.026, -12.839, 21.624], [10.702, -19.018, 21.624], [11.379, -16.59, 21.624], [12.055, -14.163, 21.624]]}, "notes_on_the_results": {"warnings": ["This interface has reacted: the film has pulled 3 O out of place, breaking each one's shortest bond to the ceramic. So these works are not those of an intact interface.", "The ceramic's top, from which the height is taken, is at its highest O, and 0.52 Å above the bare face's. Of the atoms in its outer 1 Å, 3 of 6 O have risen by 0.29 to 0.52 Å, 1 of 6 Ge has risen by 0.10 Å, 1 of 6 O has sunk by 0.12 Å and 1 of 6 Ge has sunk by 0.18 Å. The rest have kept their heights within 0.1 Å.", "Relaxed from where they part, the two sides would give 2.28 J/m². The work to part is less, since a side lies lower when it's relaxed as it was first made."]}, "run_times": ["search of a film's placings with PET-MAD (124 atoms): 183 s on 16 vCPUs (AMD EPYC).", "r²SCAN+rVV10 relaxation of a slab (124 atoms): 3,393 s on 60 vCPUs (AMD EPYC).", "r²SCAN+rVV10 relaxation of a slab, 5 runs (52 to 72 atoms): 53 to 708 s each on 16 vCPUs (AMD EPYC).", "r²SCAN+rVV10 levels of a slab (124 atoms): 85 s on 60 vCPUs (AMD EPYC)."]}